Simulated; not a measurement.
{"formula": "FeGa2O4", "space_group": "I4_1/amd", "property": "magnetic ground state among collinear orders", "method": {"name": "r²SCAN+U (U = 2.5 eV on Fe)", "program": "dft", "known_error": "On oxides and halides with a U in our tests, it told rightly whether a magnet has a net moment or is an antiferromagnet in 158 of 184, missed measured ordered moments by 0.3 μB on average, and gave an order to 10 of 11 that really have none. Its competing phases and elements may have used any of our builds. Put on one zero, their energies agreed within 0.13 meV per atom in nine of ten, but about one magnetic run in fifty ended in another state."}, "notes": ["The moments are spins alone, and a site's is that within a sphere whose radius is about 0.4 of its atom's shortest bond.", "In our tests on oxides, the gap in r²SCAN with a U missed measured ones by 0.5 eV on average, and was about as often too wide as too narrow.", "With a U, an order of the d orbitals can distort a crystal far more than it really does."], "caution": "Some of these results are doubtful; see the notes after them.", "values": {"magnetic_order": "antiferromagnetic", "kind_of_order_is_decided_in_this_method": true, "net_moment_μB_per_formula_unit": 0.0, "site_moments_μB": {"Fe": [3.34, -3.34], "O": [0.04, -0.04]}, "list_of_orders": [{"order": "the ground state's order (spins opposed in all of the Fe–Fe pairs at 3.64 Å and none at 5.88 Å)", "energy_meV_per_magnetic_atom": -12.5}, {"order": "spins opposed in 3/4 of the Fe–Fe pairs at 3.64 Å and half at 5.88 Å", "energy_meV_per_magnetic_atom": -10.7}, {"order": "spins opposed in half of the Fe–Fe pairs at 3.64 Å and all at 5.88 Å", "energy_meV_per_magnetic_atom": -8.2}, {"order": "spins opposed in half of the Fe–Fe pairs at 3.64 Å and none at 5.88 Å", "energy_meV_per_magnetic_atom": -8.0}, {"order": "parallel spins", "energy_meV_per_magnetic_atom": 0}]}, "structure": {"origin_choice": 2, "cell": {"a": 5.885, "c": 8.552}, "sites": [["Fe", "4a", 0, 0.75, 0.125], ["Ga", "8d", 0, 0, 0.5], ["O", "16h", 0, 0.0232, 0.2659]], "relaxed_in": "r²SCAN+U (U = 2.5 eV on Fe)", "starting_structure": "a guess, made by putting other elements into another crystal's structure, and relaxing or resizing it with learned potentials"}, "ground_state": {"method": "r²SCAN+U", "program": "dft", "energy_above_hull_meV_per_atom": 0}, "notes_on_the_results": {"notes": ["By their coarse meshes of k-points, the list's energies can be several meV off.", "The crystal's relaxation began in space group Fd-3m with 14 atoms in the primitive cell, and didn't keep that symmetry.", "The lowest calculated mixture of competing phases rests on the fitted energy of Fe, with which that metal's compounds are usually off by 0.1 eV for each of its atoms, and seldom by over 0.3. Alloys and other metal-rich compounds of Fe are left out in r²SCAN+U, and one of them might lower the mixture.", "Spins are opposed in all of the Fe–Fe pairs at 3.64 Å. The spins form alternating (001) layers, 2.1 Å apart. In the usual cubic axes of the undistorted crystal, they are (100) layers.", "This is the lowest state found from seven collinear starts. The list's distances and energies, per Fe, are from rougher runs with fewer k-points, on the structure relaxed from parallel spins. With the two compared states relaxed and with the full k-points, this state lies 12.6 meV per Fe below parallel spins. The list leaves out further states, from −4.6 up.", "The electrons with a U may settle in several states, and this is the lowest that a search found in this cell. The orbitals with a U have less symmetry than the starting structure, and the atoms were free to follow. A run that starts from free atoms' orbitals, with high parallel spins, ends instead in a metal. That lies 103 meV per atom above the lowest state that a search of the orbitals finds, with both on a starting guess that a learned potential had relaxed and DFT hadn't."]}}